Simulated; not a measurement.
{"formula": "CaMn(SO4)2", "space_group": "P-3m1", "property": "orbital make-up of the electronic states", "method": {"name": "r²SCAN+U (U = 1.7 eV on Mn), with Löwdin's projections of the states", "program": "our DFT code", "known_error": "In our tests on eleven compounds of Cr to Ni, VASP's U, which acts on other orbitals than our DFT code's, gave the d states 1 to 9 points more of the valence edge, in one made the lowest empty state another band's, and moved the d states' centre up by up to 0.4 eV and the anion's p down by up to 0.6 in the five where those were compared, while another choice of orbitals often changes a share by 10 to 60% of itself."}, "notes": ["Our DFT code projects the states on free atoms' orbitals, made orthogonal by Löwdin's method, and our own script averages over energy, so counts and shares are approximate.", "A shell's centre is the mean energy of the middle 80% of its filled states, over all its element's atoms, and its marks are the means around their 10% and 90% points. Its count includes its share of the bonds, so a formally empty shell has one too.", "What a shell has below the lowest energy that is counted, as in the 2s bands of N, O and F, is left out, so its count can be short.", "Energies are from the valence-band top, and states are counted down to −12 eV. A shell may have gaps between its marks, so its centre is a mean and needn't be a level. Weight in a distant band can pull a mark far out, and the centre too.", "The U lowers the filled states of the shell that it acts on and raises the empty ones, so these figures depend on its size.", "The shares of the highest filled and the lowest empty state are means over any states that are degenerate with them. Those within 0.3 eV can differ, since a flatter band nearby can outweigh that state.", "The rest of the states lies in shells that aren't named, such as most elements' outer s, or in no orbital, as between the atoms. Most metals' empty p shells aren't projected on, so their neighbours' counts and shares take in part of that weight.", "The empty d shell of Ca is projected on for the shares, and not for the counts.", "The d shell of Ca is wide enough to take in part of the neighbours' states, so its weight in the filled states can be too high.", "The remaining notes are on the crystal's structure and ground state.", "In our tests on oxides of divalent Mn or Ni, the gap in r²SCAN with a U was mostly too narrow, by up to 1.8 eV.", "r²SCAN+U can choose the wrong magnetic order, or give one to a crystal that really has none."], "values": {"filled_shells": {"Mn 3d": {"electrons_per_atom": 5.1, "centre_eV": -1.74, "lower_mark_eV": -4.9, "upper_mark_eV": -0.2}, "S 3p": {"electrons_per_atom": 1.2, "centre_eV": -6.85, "lower_mark_eV": -7.8, "upper_mark_eV": -4.1}, "O 2p": {"electrons_per_atom": 5.0, "centre_eV": -3.61, "lower_mark_eV": -7.7, "upper_mark_eV": -1.1}}, "shares_within_0.3_eV_of_the_valence_band_top_percent": {"Mn 3d": 54, "O 2p": 41, "the rest": 5}, "shares_within_0.3_eV_of_the_conduction_band_bottom_percent": {"Mn 3d": 76, "Ca 3d": 8, "O 2p": 2, "S 3p": 2, "the rest": 12}, "shares_of_the_highest_filled_state_percent": {"Mn 3d": 50, "O 2p": 46, "the rest": 4}, "shares_of_the_lowest_empty_state_percent": {"Mn 3d": 63, "Ca 3d": 14, "S 3p": 3, "O 2p": 2, "the rest": 19}}, "structure": {"cell": {"a": 5.148, "c": 6.804}, "sites": [["Ca", "1a", 0, 0, 0], ["Mn", "1b", 0, 0, 0.5], ["S", "2d", "1/3", "2/3", 0.2119], ["O", "2d", "1/3", "2/3", -0.0033], ["O", "6i", 0.1764, 0.8236, 0.2835]], "relaxed_in": "r²SCAN+U (U = 1.7 eV on Mn)", "starting_structure": "a calculated one from the Alexandria database"}, "ground_state": {"method": "r²SCAN+U", "program": "our DFT code", "energy_above_hull_meV_per_atom": 51, "magnetic_order": "antiferromagnetic"}, "run_times": {"this_property": ["Our DFT code, r²SCAN+U single point with density of states, 2 runs (24 atoms, 60 k-points, 616-point k-mesh for the density of states, spin-polarised): 47 to 51 s each on 16 vCPUs (AMD EPYC).", "Of these, the runs added for the analysis of the shells (methods run: r²SCAN+U) used 14 vCPU-minutes.", "Of these, the runs added for the analysis of the band edges (methods run: r²SCAN+U) used 13 vCPU-minutes.", "A calculation may also rest on runs that weren't added for it."]}}